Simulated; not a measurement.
{"formula": "Sc5Co2Pt", "space_group": "I4/mcm", "property": "magnetic ordering temperature, exchange couplings and magnons", "method": {"name": "r²SCAN linear response, with a classical Monte Carlo", "program": "The DFT code and UppASD 6.0.2"}, "notes": ["The spins are turned slightly, with all the electrons free to relax, and the energy is mapped on E = −Σ J e·e over pairs of unit vectors, so a positive J favours parallel spins.", "The response is on a k-mesh of 432 points, with 172 empty bands and a smearing of 0.1 eV.", "The Curie–Weiss temperature is much rougher than an ordering temperature, and can have the wrong sign where couplings compete.", "A coupling's neighbours are the number of such pairs that an atom of its first site has, on average.", "An element's sites are numbered as they come in the structure.", "The values leave out spin–orbit coupling.", "The remaining notes are on the crystal's structure and ground state.", "r²SCAN puts the magnetic metals Cr, Fe and Co too low in energy beside many of their compounds, so one that has been made can seem unstable, most of all where that element is among its competing phases."], "caution": "Some of these results are doubtful; see the notes after them.", "structure": {"cell": {"a": 6.643, "c": 13.511}, "sites": [["Sc", "4c", 0, 0, 0], ["Sc", "16l", 0.1782, 0.6782, 0.1418], ["Co", "8h", 0.3844, 0.8844, 0], ["Pt", "4a", 0, 0, 0.25]], "relaxed_in": "r²SCAN", "starting_structure": "a calculated one from the Alexandria database"}, "values": {"curie_temperature_K": 39, "mean_field_temperature_K": 165, "curie_weiss_temperature_K": 165, "model_keeps_the_order": true, "magnon_bandwidth_meV": 223, "mean_spins_within_spheres_μB": {"Co": 0.68}, "chief_couplings": [{"pair": "Co–Co", "distance_Å": 2.17, "neighbours": 1, "J_meV": 29.5}, {"pair": "Co–Co", "distance_Å": 3.77, "neighbours": 4, "J_meV": 2.7}, {"pair": "Co–Co", "distance_Å": 5.33, "neighbours": 2, "J_meV": -1.4}, {"pair": "Co–Co", "distance_Å": 5.88, "neighbours": 4, "J_meV": 1.8}, {"pair": "Co–Co", "distance_Å": 8.47, "neighbours": 4, "J_meV": 0.29}]}, "ground_state": {"method": "r²SCAN", "program": "dft", "energy_above_hull_meV_per_atom": 48, "magnetic_order": "ferrimagnetic", "kind_of_order_is_decided_in_this_method": false}, "notes_on_the_results": {"notes": ["In this calculation it is a metal. The moments on Sc1 (0.17 μB) and Sc2 (0.14 μB) count as induced, and not as spins.", "All of one atom's couplings add up to: Co +42.5 meV. The model fades them out between 7 and 14 Å, and each sum is of the faded ones, though the chief couplings are given whole.", "In the model this order is stable against every small turn, so no spiral, canting or other order lies lower.", "Moments this small change their size as they turn, which the model leaves out, so the temperatures may be wrong by a factor of two or more.", "The magnons are from linear spin-wave theory without anisotropy, and the stiffness D of ħω = Dq² is 500 meV Å², the geometric mean of three principal values that run from 260 to 690. That is an exchange stiffness A of 0.22 pJ/m. The stiffness is for the crystal's own net moment, which is 0.12 times the sum of the model's spins. With the two so far apart, neither stiffness is given as a value. The higher magnons would be broadened by the electrons' spin flips. The model holds these small moments at a fixed size, so its magnons may be far off.", "The remaining notes are on the crystal's structure and ground state.", "The magnetic order is undecided, since the lowest states are too close to rank with confidence. DFT often gives a metal weak moments that the real one lacks, so this one's may not be real."]}, "run_times": {"this_property": ["r²SCAN single point (16 atoms, 75 k-points, spin-polarised, light settings): 24 s on 4 vCPUs (AMD EPYC).", "r²SCAN single point with exchange couplings (16 atoms, 432 k-points, spin-polarised): 54 min on 16 vCPUs (AMD EPYC).", "UppASD, classical Heisenberg Monte Carlo temperature scan with the model's ground state and spin waves (4 spins and 286 couplings per cell, supercells of some thousands of spins): 31 s on 16 vCPUs (AMD EPYC).", "Together these used 15 vCPU-hours."]}}